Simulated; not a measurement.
{"material": "amorphous SiO₂/largely crystalline HfO₂ with an oxide layer of 75% Sn and 25% Lu", "family": "dipole layers between amorphous silica and largely crystalline hafnia", "design": {"dopant": "Lu", "codopant": "Sn", "share": 75}, "added_cations_1e14_per_cm2": {"Lu": 1.81, "Sn": 5.44}, "method": "Learned potentials made this structure. NEP89 quenched the two films, and PET-MAD relaxed them, and then, with every mass set to 25 u, melted the middle of the stack at 5000 K, held it at 3200 K for 4.5 ps, cooled it to 1400 K in 9 ps and then to 100 K, and relaxed it. r²SCAN at 500 eV (PAW, Γ point, dipole correction) then relaxed it for up to 12 steps, towards 0.12 eV/Å. Atoms tagged 0 stayed where the potentials put them, and those tagged 2 moved as one body. The undoped stacks' and crystalline oxides' values were calculated beforehand in the DFT code, with the same PAW files. A threshold shift is the vacuum step of a blank, which is the same stack with a layer of HfO₂, less this stack's.", "check_against_measurements": "This method missed its check: for six elements, differences between mean shifts were 0.32 V off, where 0.25 was allowed and predicting no change gives 0.44. That supports a large change's direction, and not its size. The other quantities are unchecked. No measured shift was compared for Lu. No measured shift was compared for Sn.", "limits": "There is no silicon channel, gate metal or fixed charge, and the layer was put at the interface by hand. The potentials have no explicit long-range electrostatics. PET-MAD's energies favour large dipoles more than r²SCAN's do, so it probably exaggerates differences between layers. The slab's free faces can set its gap. The melt's height is fixed by an assumed volume for each oxide, which the added thickness mostly repeats.", "note": "This is one small glass. Its step scatters from glass to glass by 0.6 to 1.2 V, depending on the layer, so only the mean of many is a prediction. A state's shares are as the DFT code divides it among the atoms, and another division would give other shares.", "zero_of_the_shifts": "The blank only adds HfO₂ to HfO₂, which should shift nothing, yet its vacuum step lies 0.26 ± 0.05 V from that of the stack with no layer, for an unknown cause. So the zero of these shifts is unsure by about that much, and those from the blank were mostly more negative than the measured ones. This layer's mean shift is negative from the blank and positive from the stack with no layer, so the calculation doesn't show which way it moves a threshold.", "threshold_shift_of_all_cells_V": {"mean": -0.09, "standard_error": 0.071, "cells": 122, "mean_from_the_stack_with_no_layer": 0.162}, "left_out_of_the_mean_because": "the gap was under 0.2 eV", "r2SCAN": {"vacuum_step_hafnia_less_silica_eV": -0.406, "slab_gap_eV": 0.063, "highest_filled_state_shares": {"O": 0.91, "Si": 0.0, "Hf": 0.04, "Lu": 0.0, "Sn": 0.05}, "lowest_empty_state_shares": {"O": 0.58, "Si": 0.02, "Hf": 0.01, "Lu": 0.01, "Sn": 0.38}, "threshold_shift_V": -0.99, "largest_force_left_eV_per_angstrom": 0.671, "dopants": {"Lu": {"effective_coordination_number": 5.49, "oxygen_bond_angstrom": 2.207, "share_of_its_oxygens_on_Si": 0.17, "share_of_its_oxygens_on_Hf": 0.42}, "Sn": {"effective_coordination_number": 4.8, "oxygen_bond_angstrom": 2.022, "share_of_its_oxygens_on_Si": 0.36, "share_of_its_oxygens_on_Hf": 0.36}}, "Si_O_Si_bridges": 41, "oxygens_on_one_Si": 14, "O_O_bonds": 0}, "structure_from_the_learned_potentials": {"cell_angstrom": [10.5, 10.5, 29.0], "elements": "O O Si O Si O O O O O Si Si O O O O O O O Si O O Si O O O O O Si O O O O Si O Si O Si O O Si O O O Si O O O Si O Si Si Si Si Si O O O O O O O O O Si Si Si Si O Si O Si O O O Hf O O O O O O O Hf Hf O O O O O Hf Hf O O O O O O Hf Hf O O Hf O Hf O O Hf Hf O Hf Hf O O Hf O Hf O O Hf O O O O O O Hf O Hf O O Hf O O O Hf O Hf Hf O O Hf Hf O O Lu Sn Sn O Lu Sn Sn O O O O Sn O O Sn O O O O O O O", "tags": "11101100100001111100010011001010101110101001101101000000001100000111111121221212111222211121221111211111122112211222122221212222112211121122211211111111111111111111111", "positions_angstrom": [[5.837, 1.595, 14.375], [10.225, 4.634, 9.384], [1.397, 0.699, 9.239], [2.556, 7.418, 8.573], [2.4, 2.091, 14.816], [10.459, 0.392, 12.326], [2.048, 0.667, 7.746], [3.734, 3.728, 5.812], [1.37, 9.619, 9.685], [0.396, 8.59, 7.528], [4.088, 7.032, 8.223], [5.14, 9.681, 6.694], [4.251, 5.845, 7.135], [1.057, 1.827, 15.715], [4.468, 2.483, 11.643], [8.04, 1.131, 13.08], [0.11, 7.28, 9.708], [0.787, 5.74, 11.585], [7.866, 5.01, 7.424], [4.957, 4.532, 6.497], [5.914, 10.472, 7.895], [8.283, 10.494, 8.995], [1.022, 4.642, 8.386], [4.654, 8.32, 7.433], [2.275, 1.385, 10.441], [6.664, 8.84, 10.124], [7.579, 8.41, 7.724], [7.849, 2.363, 8.163], [9.421, 1.616, 12.279], [9.134, 9.117, 5.652], [9.958, 2.989, 12.883], [1.551, 3.405, 7.474], [7.049, 4.25, 9.785], [1.189, 8.236, 8.877], [5.771, 0.13, 11.712], [10.121, 5.901, 10.462], [4.834, 8.148, 11.76], [7.139, 3.821, 8.243], [3.432, 5.957, 11.572], [9.204, 5.132, 5.28], [2.185, 5.076, 11.103], [6.347, 9.361, 5.618], [3.873, 10.435, 6.021], [2.226, 4.946, 9.451], [6.181, 9.091, 11.694], [7.524, 7.031, 5.537], [6.116, 5.884, 11.648], [10.452, 1.412, 8.978], [2.306, 0.413, 6.162], [2.472, 1.53, 13.217], [7.704, 5.474, 5.875], [7.001, 9.549, 8.718], [0.225, 5.644, 5.668], [2.143, 3.384, 5.932], [7.676, 8.526, 6.099], [5.615, 3.677, 7.714], [6.231, 4.824, 5.468], [2.024, 1.841, 5.429], [4.898, 6.657, 9.528], [8.712, 1.895, 10.774], [0.423, 7.21, 5.212], [0.58, 5.734, 7.262], [1.295, 9.807, 5.497], [1.266, 4.502, 5.104], [0.193, 8.676, 5.937], [4.815, 6.659, 11.153], [7.29, 4.856, 11.26], [8.831, 1.477, 9.218], [7.201, 8.622, 12.858], [2.896, 2.21, 11.735], [2.166, 3.631, 11.754], [4.036, 7.417, 15.026], [9.216, 6.939, 22.062], [5.388, 8.013, 19.11], [7.466, 9.692, 23.835], [5.719, 8.403, 23.456], [7.756, 8.948, 18.874], [2.22, 4.42, 21.872], [4.198, 5.495, 20.147], [3.97, 2.009, 23.894], [2.082, 5.695, 17.748], [9.938, 7.622, 13.991], [2.919, 2.838, 17.732], [9.222, 3.161, 23.46], [0.468, 0.576, 22.361], [5.724, 4.411, 21.875], [0.472, 2.01, 23.889], [7.251, 7.181, 16.412], [0.447, 5.713, 20.224], [8.023, 4.172, 16.403], [9.217, 8.404, 23.454], [0.65, 7.036, 18.63], [3.963, 9.694, 23.83], [7.467, 7.252, 23.882], [3.897, 0.081, 20.204], [5.21, 6.391, 14.725], [9.412, 0.75, 18.04], [5.774, 5.614, 18.049], [7.468, 5.82, 22.356], [0.816, 6.991, 15.187], [7.349, 0.491, 20.263], [5.233, 2.604, 19.047], [5.688, 9.989, 19.446], [0.498, 0.58, 20.29], [3.879, 6.639, 18.527], [3.965, 7.254, 23.882], [3.968, 4.449, 23.827], [2.008, 9.874, 19.674], [9.17, 10.184, 19.705], [0.463, 9.695, 23.826], [3.966, 5.823, 22.356], [1.536, 3.844, 16.886], [9.185, 6.295, 18.419], [7.472, 2.007, 23.896], [3.968, 0.576, 22.368], [0.47, 4.45, 23.823], [7.284, 7.106, 18.438], [5.722, 9.662, 21.877], [2.218, 6.942, 22.058], [5.722, 3.158, 23.462], [2.221, 1.69, 22.073], [4.784, 10.455, 17.658], [5.718, 6.936, 22.065], [7.446, 5.738, 20.189], [2.215, 9.666, 21.872], [9.22, 4.415, 21.872], [2.221, 3.161, 23.458], [5.721, 1.686, 22.08], [3.362, 9.813, 16.287], [7.196, 3.656, 12.349], [9.218, 1.69, 22.076], [7.469, 0.573, 22.369], [10.241, 3.596, 18.126], [9.074, 1.933, 15.583], [2.507, 7.894, 19.276], [2.217, 8.406, 23.451], [1.88, 10.217, 17.696], [5.848, 4.28, 19.734], [0.467, 5.825, 22.35], [7.472, 4.448, 23.83], [9.212, 9.665, 21.875], [9.295, 4.693, 19.664], [4.753, 2.194, 17.144], [0.468, 7.254, 23.878], [0.106, 8.723, 19.539], [9.24, 4.052, 14.527], [7.468, 0.812, 15.109], [6.184, 1.901, 12.458], [0.342, 7.955, 16.837], [0.068, 10.465, 16.31], [8.491, 2.52, 17.511], [1.576, 9.709, 12.868], [8.681, 5.747, 11.175], [3.755, 7.66, 16.679], [1.591, 9.631, 15.028], [8.452, 9.609, 15.369], [8.006, 7.772, 14.471], [3.562, 1.206, 15.598], [2.559, 3.657, 15.076], [6.443, 5.284, 15.833], [7.787, 3.356, 19.246], [6.833, 1.44, 16.983], [7.821, 5.737, 14.29], [0.286, 5.106, 15.525], [4.336, 8.978, 14.696], [5.236, 3.782, 16.173], [2.62, 6.935, 14.409]]}, "structure_after_r2SCAN": {"cell_angstrom": [10.5, 10.5, 29.0], "elements": "O O Si O Si O O O O O Si Si O O O O O O O Si O O Si O O O O O Si O O O O Si O Si O Si O O Si O O O Si O O O Si O Si Si Si Si Si O O O O O O O O O Si Si Si Si O Si O Si O O O Hf O O O O O O O Hf Hf O O O O O Hf Hf O O O O O O Hf Hf O O Hf O Hf O O Hf Hf O Hf Hf O O Hf O Hf O O Hf O O O O O O Hf O Hf O O Hf O O O Hf O Hf Hf O O Hf Hf O O Lu Sn Sn O Lu Sn Sn O O O O Sn O O Sn O O O O O O O", "tags": "11101100100001111100010011001010101110101001101101000000001100000111111121221212111222211121221111211111122112211222122221212222112211121122211211111111111111111111111", "positions_angstrom": [[5.832, 1.476, 14.388], [10.247, 4.628, 9.406], [1.373, 0.688, 9.199], [2.556, 7.418, 8.573], [2.171, 2.091, 14.566], [10.198, 0.404, 11.916], [2.048, 0.667, 7.746], [3.734, 3.728, 5.812], [1.359, 9.618, 9.731], [0.396, 8.59, 7.528], [4.088, 7.032, 8.223], [5.14, 9.681, 6.694], [4.251, 5.845, 7.135], [0.857, 1.528, 15.275], [4.406, 2.617, 11.683], [7.981, 1.22, 12.947], [0.105, 7.29, 9.708], [0.844, 5.798, 11.582], [7.866, 5.01, 7.424], [4.957, 4.532, 6.497], [5.914, 10.472, 7.895], [8.3, 10.472, 9.0], [1.022, 4.642, 8.386], [4.654, 8.32, 7.433], [2.316, 1.382, 10.329], [6.604, 8.882, 10.112], [7.579, 8.41, 7.724], [7.849, 2.363, 8.163], [9.282, 1.773, 12.094], [9.134, 9.117, 5.652], [9.998, 3.05, 12.664], [1.551, 3.405, 7.474], [7.044, 4.259, 9.789], [1.189, 8.236, 8.877], [5.623, 0.266, 11.584], [10.153, 5.905, 10.464], [4.748, 8.2, 11.692], [7.139, 3.821, 8.243], [3.514, 5.872, 11.55], [9.204, 5.132, 5.28], [2.217, 5.088, 11.066], [6.347, 9.361, 5.618], [3.873, 10.435, 6.021], [2.239, 4.98, 9.42], [6.043, 9.222, 11.619], [7.524, 7.031, 5.537], [6.187, 6.002, 11.602], [10.436, 1.404, 8.98], [2.306, 0.413, 6.162], [2.283, 1.398, 12.949], [7.704, 5.474, 5.875], [7.001, 9.549, 8.718], [0.225, 5.644, 5.668], [2.143, 3.384, 5.932], [7.676, 8.526, 6.099], [5.615, 3.677, 7.714], [6.231, 4.824, 5.468], [2.024, 1.841, 5.429], [4.914, 6.662, 9.512], [8.564, 2.032, 10.645], [0.423, 7.21, 5.212], [0.58, 5.734, 7.262], [1.295, 9.807, 5.497], [1.266, 4.502, 5.104], [0.193, 8.676, 5.937], [4.833, 6.688, 11.126], [7.287, 4.895, 11.245], [8.807, 1.47, 9.159], [7.092, 8.915, 12.798], [2.866, 2.245, 11.592], [2.081, 3.62, 11.644], [4.106, 7.644, 14.582], [9.266, 7.293, 21.634], [5.419, 8.338, 18.7], [7.516, 10.046, 23.407], [5.769, 8.757, 23.027], [7.78, 9.304, 18.534], [2.27, 4.773, 21.444], [4.235, 5.805, 19.718], [4.02, 2.363, 23.466], [2.132, 5.987, 17.335], [10.07, 8.047, 13.455], [2.981, 3.16, 17.104], [9.272, 3.514, 23.032], [0.518, 0.929, 21.933], [5.774, 4.765, 21.447], [0.522, 2.363, 23.46], [7.265, 7.601, 16.042], [0.498, 6.053, 19.806], [8.137, 4.725, 16.211], [9.267, 8.758, 23.026], [0.718, 7.321, 18.231], [4.013, 10.047, 23.401], [7.517, 7.605, 23.454], [3.974, 0.432, 19.741], [5.269, 6.609, 14.337], [9.455, 1.111, 17.596], [5.804, 5.93, 17.6], [7.518, 6.174, 21.927], [0.922, 7.218, 14.626], [7.398, 0.886, 19.838], [5.203, 3.032, 18.458], [5.799, 10.314, 19.072], [0.586, 0.887, 19.859], [3.955, 6.979, 18.157], [4.015, 7.607, 23.453], [4.018, 4.802, 23.399], [2.115, 10.172, 19.311], [9.217, 10.595, 19.308], [0.514, 10.048, 23.398], [4.016, 6.176, 21.927], [1.501, 4.246, 16.562], [9.234, 6.703, 18.063], [7.522, 2.361, 23.468], [4.019, 0.929, 21.939], [0.52, 4.804, 23.395], [7.321, 7.468, 18.061], [5.772, 10.016, 21.449], [2.269, 7.296, 21.629], [5.772, 3.511, 23.034], [2.271, 2.043, 21.645], [5.009, 10.69, 17.191], [5.768, 7.289, 21.637], [7.457, 6.105, 19.76], [2.266, 10.019, 21.443], [9.27, 4.768, 21.444], [2.271, 3.515, 23.03], [5.771, 2.04, 21.652], [3.645, 10.018, 15.952], [7.15, 3.74, 12.403], [9.269, 2.044, 21.648], [7.52, 0.926, 21.94], [10.314, 3.955, 17.798], [8.884, 2.553, 15.192], [2.532, 8.161, 18.954], [2.267, 8.759, 23.023], [2.153, 10.344, 17.301], [5.883, 4.59, 19.317], [0.517, 6.178, 21.922], [7.523, 4.802, 23.402], [9.262, 10.019, 21.447], [9.296, 5.09, 19.301], [4.865, 2.486, 16.546], [0.518, 7.608, 23.449], [0.12, 9.18, 18.764], [9.207, 4.372, 14.123], [7.651, 1.027, 15.018], [6.078, 1.964, 12.48], [0.448, 8.058, 16.352], [0.204, 10.278, 16.335], [8.555, 2.953, 17.17], [1.164, 10.039, 12.799], [8.733, 5.705, 11.209], [3.789, 7.874, 16.238], [1.606, 9.515, 14.632], [8.705, 9.86, 15.171], [8.163, 8.085, 14.207], [3.495, 1.398, 15.227], [2.217, 3.671, 14.662], [6.513, 5.632, 15.508], [7.832, 3.697, 18.93], [6.943, 1.76, 16.796], [7.917, 6.11, 13.966], [0.312, 5.411, 15.112], [4.412, 9.202, 14.269], [5.415, 4.009, 15.54], [2.74, 7.092, 13.916]]}, "run_times": ["melt and quench of 2 cells with the learned potential PET-MAD, 64 runs (167 atoms): 2,305 to 6,877 s each on 4 vCPUs (AMD EPYC, Intel Xeon).", "r²SCAN relaxation, 128 runs (167 atoms): 154 to 1,148 s each on 16 vCPUs (AMD EPYC, Intel Xeon).", "HSE06 single point, 4 runs (167 atoms): 559 to 958 s each on 16 vCPUs (AMD EPYC, Intel Xeon)."]}